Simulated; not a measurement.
{"formula": "KrF2", "space_group": "I4/mmm", "property": "relaxed structure and formation energy", "method": {"name": "r²SCAN+rVV10", "program": "dft", "known_error": "On crystals of molecules or chains in our tests, it missed measured formation enthalpies by 0.07 eV per atom and volumes by 3% on average; but in 131 F-rich crystals, r²SCAN+rVV10, mostly without a U, made every volume smaller than the measured one, by 6% on average. Its competing phases and elements may have used any of our builds. Put on one zero, their energies agreed within 0.13 meV per atom in nine of ten, but about one magnetic run in fifty ended in another state."}, "notes": ["A learned potential took the relaxation's first steps, and DFT finished it. No distortion of lower symmetry was looked for, except any that an order of spins or orbitals brings, so the crystal may be unstable against one.", "The hull is built from a list of measured and predicted phases of these elements, in the same method. Most of those were relaxed by a learned potential and then loosely by DFT, which in a few left the potential's cell as it was.", "The cohesive energy is relative to free atoms, and not to free molecules.", "In a crystal of molecules, the gap in r²SCAN+rVV10 was typically 35 to 45% narrower than by G₀W₀ in our tests."], "values": {"formation_energy_eV_per_atom": -0.155, "energy_above_hull_meV_per_atom": 0, "cohesive_energy_eV_per_atom": 0.75, "band_gap_eV": 3.44, "gap_is_direct": false, "least_direct_gap_eV": 3.62, "density_g_per_cm3": 3.84, "volume_Å3_per_atom": 17.57, "magnetic_order": "none", "dimensions_of_bonding": 0, "is_polar": false, "nearest_neighbours_Å": {"Kr–F": 1.9}, "neighbours": {"Kr": "2 F at 1.90 Å (180° apart)", "F": "1 Kr at 1.90 Å"}, "lowest_mixture_of_other_formulas": [{"formula": "F2", "space_group": "Cmce", "share_of_atoms": 0.667, "formation_energy_eV_per_atom": -0.092, "structure_is_from": "the Materials Project"}, {"formula": "Kr", "space_group": "Fm-3m", "share_of_atoms": 0.333, "formation_energy_eV_per_atom": -0.135, "structure_is_from": "the Materials Project"}], "energy_above_that_mixture_meV_per_atom": -49}, "measured": ["Measured at an unlisted temperature: a = 4.174 Å and c = 6.505 Å (Inorganic Chemistry, 2001; COD 4319839). The relaxed volume is 7.0% smaller. In the measured cell, the relaxed fractional coordinates put every atom within 0.02 Å of its measured place. Where KrF₂'s cell (COD 4319839) is said to have been measured at 293 K, that is only a default in its file. It was probably measured cold.", "Measured on KrF2 (tetragonal): density 3.24 g/cm³ (298 K).", "Measured on KrF2 (solid): density 3.24 g/cm³ (tetragonal, calculated from lattice constants, X-ray).", "Measured on KrF2 (solid): formation enthalpy 15.5 kJ/mol (298 K).", "Measured on KrF2 (solid): formation enthalpy 18.8 kJ/mol (298 K).", "Measured on KrF2 (solid): formation enthalpy 20 kJ/mol (298 K)."], "structure": {"cell": {"a": 4.038, "c": 6.465}, "sites": [["Kr", "2a", 0, 0, 0], ["F", "4e", 0, 0, 0.2942]], "relaxed_in": "r²SCAN+rVV10", "before_relaxation": {"source": "a measured one from the Crystallography Open Database", "space_group": "I4/mmm", "cell": {"a": 4.174, "c": 6.505}, "sites": [["Kr", "2a", 0, 0, 0], ["F", "4e", 0, 0, 0.2917]]}}, "notes_on_the_results": {"notes": ["Its volume ends 7% smaller than in the measured structure from which it began. The calculation leaves out thermal and zero-point expansion.", "The strongest bonds, judged by their lengths, form separate KrF₂ groups, and the shortest contact between those is F–F at 2.66 Å.", "The formation energy is relative to Kr atoms and F₂ molecules.", "Another structure of this formula, one from the Materials Project in space group P4_2/mnm, lies 19 meV per atom above the crystal.", "The relaxed crystal is itself among the listed phases, one from the Materials Project, and the Materials Project or the COD lists a sample in its space group.", "No moments survive from a start with parallel spins.", "The band gap is indirect, from the zone-boundary point k = (0, 0, 1) to a point near k = (0, 0, 0.59). The least direct gap lies at a point near k = (0, 0, 0.65). Here k is in the reciprocal axes of the conventional cell."]}, "run_times": {"relaxation_and_ground_state": ["r²SCAN+rVV10 single point (3 atoms, 144 k-points, spin-polarised): 4 s on 4 vCPUs (AMD EPYC).", "r²SCAN+rVV10 relaxation, 3 runs (3 atoms): from 5 s (200 k-points, 2 steps) to 7 s (144 k-points, 8 steps) on 4 vCPUs (AMD EPYC), summing to 17 s.", "r²SCAN+rVV10 single point with band energies, 2 runs (3 atoms, 200 k-points): 4 s (bands at 10 k-points) and 5 s (bands at 108 k-points) on 4 vCPUs (AMD EPYC).", "Together these used 2.0 vCPU-minutes."]}}